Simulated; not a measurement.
{"formula": "La3CSe2", "space_group": "Fddd", "property": "band gap", "method": {"name": "HSE06, without phonons or spin–orbit coupling", "program": "dft", "known_error": "In our tests HSE06 closed several narrow gaps, of up to 0.3 eV, and an optical one of 0.75 eV. A zero can also be false where the real crystal has a lower symmetry."}, "notes": ["The calculation keeps the crystal's symmetry, so it could miss a gap that needs orbitals or charges to order, or atoms to pair."], "values": {"band_gap_eV": 0.0}, "structure": {"origin_choice": 2, "cell": {"a": 8.446, "b": 11.831, "c": 24.707}, "sites": [["La", "16e", 0.3385, 0.125, 0.125], ["La", "32h", 0.1088, 0.3593, 0.2153], ["C", "16g", 0.125, 0.125, 0.0406], ["Se", "16g", 0.125, 0.125, 0.3784], ["Se", "16g", 0.125, 0.125, 0.5457]], "relaxed_in": "r²SCAN+rVV10", "starting_structure": "a calculated one from the Alexandria database"}, "ground_state": {"method": "r²SCAN+rVV10", "program": "dft", "energy_above_hull_meV_per_atom": 5, "band_gap_eV": 0.0, "magnetic_order": "none"}, "run_times": {"this_property": ["HSE06 single point with band energies (24 atoms, 32 k-points, bands at 9 k-points): 86 s on 32 vCPUs (Intel Xeon)."]}}